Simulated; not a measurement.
{"formula": "Ba2Rh6SnAs", "space_group": "R-3", "property": "electric field gradients and quadrupole couplings", "method": {"name": "r²SCAN", "program": "dft", "known_error": "In our tests on 74 crystals, 83 quadrupole couplings of various elements lay typically 10% from the measured ones, and within 25% four times in five, though small ones can be far off."}, "notes": ["The gradients are for atoms at rest. Vzz is the tensor's principal value of largest size. A coupling is the size of eQVzz/h, for the isotope's tabulated quadrupole moment Q (Stone, IAEA, INDC(NDS)-0833, 2021).", "Spin–orbit coupling is left out, which can move the gradients at and beside Sn. In our tests it moved some heavy elements' by next to nothing, and Bi's in Bi₂Se₃ by over half."], "caution": "Some of these results are doubtful; see the notes after them.", "values": {"sites": {"Ba": {"Vzz_1e21_V_per_m2": -14.7, "asymmetry": 0.0, "isotope": "137Ba", "quadrupole_coupling_size_MHz": 83.9, "highest_NQR_line_MHz": 41.9}, "Rh": {"Vzz_1e21_V_per_m2": -2.19, "asymmetry": 0.87}, "Sn": {"Vzz_1e21_V_per_m2": -18.3, "asymmetry": 0.0}, "As": {"Vzz_1e21_V_per_m2": 5.2, "asymmetry": 0.0, "Vzz_axis": "along c", "isotope": "75As", "quadrupole_coupling_size_MHz": 39.1, "highest_NQR_line_MHz": 19.6}}}, "structure": {"cell": {"a": 6.602, "c": 16.715}, "sites": [["Ba", "6c", 0, 0, 0.3055], ["Rh", "18f", 0.0503, 0.253, 0.1337], ["Sn", "3a", 0, 0, 0], ["As", "3b", 0, 0, 0.5]], "relaxed_in": "r²SCAN", "starting_structure": "a calculated one from the Alexandria database"}, "ground_state": {"method": "r²SCAN", "program": "dft", "energy_above_hull_meV_per_atom": 71, "magnetic_order": "none"}, "notes_on_the_results": {"notes": ["By Löwdin's projections, As's p orbital along the axis of Vzz holds 1.16 electrons, and the two across it 1.20 each on average. These counts move charge from anions to cations, so they compare only between sites with like neighbours, and to about 0.03 electron. In our tests an imbalance of under 0.2 electron followed the gradient poorly.", "At Ba, Rh and Sn, a coarser mesh of k-points may change the gradient by up to a quarter, or by 0.04 × 10²¹ V/m² where it is small.", "Where the asymmetry is near 1, Vzz's sign and axis say little."]}, "run_times": {"this_property": ["r²SCAN single point with electric field gradients, 2 runs (10 atoms): 23 s (10×10×10 k-mesh) and 69 s (2,000 k-points) on 16 vCPUs (Intel Xeon).", "r²SCAN single point (10 atoms, 8×8×8 k-mesh): 9 s on 16 vCPUs (AMD EPYC).", "Together these used 27 vCPU-minutes."]}}